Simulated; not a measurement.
{"fragment": "CH3C(C)CHC(CH3)CHO", "formula": "C7H8O", "face": "Ru(0001)", "about": "Part of a network of reactions for the thermal atomic layer deposition of Ru on itself. The slab was cut from the crystal at rev-vdW-DF2's lattice (a = 2.711, c = 4.276 Å), and is 6.4 Å thick, with its lowest 50% of atoms held. In rev-vdW-DF2's tests of this slab with Cl, CO and an adatom, a finer k-mesh than the energies' moved an energy of adsorption by up to 0.01 eV (0.5%), a wider cell (where the site was the same) by 0.01 eV (0.6%), and more held layers by 0.07 eV (3.3%), where the percentages are of those energies' mean size.", "method": "Plane-wave PAW DFT. rev-vdW-DF2 made the structures and vibrations, from starts that learned potentials proposed, and r²SCAN+rVV10, optB88-vdW and RPBE are single points on those structures. optB88-vdW is close kin to rev-vdW-DF2, so their agreement shows little, and RPBE has no dispersion, so it binds large fragments too weakly. A star marks what is adsorbed. Each fragment is alone in its cell on a clean face, where a film that grows is crowded and rough. Energies are electronic, with no zero-point energy unless they say so. The slab is Ru64, with its lowest 32 atoms held, in a cell of 1.02 nm² by 22.5 Å, with a dipole correction. Its k-mesh is 2×2 shifted for structures and 3×3 shifted for energies, which are extrapolated from a Gaussian smearing of 0.2 eV. Each energy had a search for lower electronic states. rev-vdW-DF2's also tested for a magnet, and the other methods have spin only where it found one. Free molecules and solids were relaxed in rev-vdW-DF2 too, in cells and meshes of their own, and each method has one cutoff for them and the slab. Atoms count as bonded within 1.22 times the sum of their covalent radii plus 0.1 Å, and hollows of different stacking aren't told apart. Wavenumbers are with the slab held still, so by the reduced mass the stretch of a bond to one of its atoms is too low, by up to about half where that atom is much the lighter.", "search": "The learned potential PET-MAD relaxed 112 starts, which were made by docking it at random sites. It then tried 96 changes to the lowest. Another learned potential relaxed 144 more starts. DFT relaxed 5 of the proposed structures.", "known_errors": ["Against 9 binding energies of H, O and small molecules on Ru, Rh and Ir, derived from measurements, the mean absolute error was 0.33 eV (29% of the mean size) in rev-vdW-DF2, 0.49 (43%) in r²SCAN+rVV10, 0.33 (29%) in optB88-vdW and 0.29 (25%) in RPBE. In rev-vdW-DF2, all of them were too strong. RPBE's error is mostly that of NH₃ and two alkanes, which it binds too weakly or not at all. In rev-vdW-DF2, 7 differences between them of over 0.2 eV (0.61 on average) were 25% off, and 100% had the right sign. So rev-vdW-DF2 missed our pass mark (0.2 eV and 25%, with differences under 50% off and 85% right in sign). Trends between faces are barely tested. No measured case had a halogen, a precursor or a large ligand, or was on Mo or a compound.", "A random 75 early fragments were searched again, about three times as hard and from another seed. In rev-vdW-DF2 that found a state over 0.1 eV lower (3% of a mean formation energy) in 6 of them, by at most 0.8 eV. The larger ones among them had had about 50 to 65 starts on PET-MAD, where later ones have 112."], "first_starts_that_became_something_else_on_PET-MAD": {"cyclo[C(CH3)CCH(C(CH3)(CHO))]*": 3, "CH3CCCHC(CH3)CHO*": 1}, "formation_energy_eV": {"reaction": "7 CH4(g) + H2O(g) → CH3C(C)CHC(CH3)CHO* + 11 H2(g)", "rev-vdW-DF2": 5.03, "r²SCAN+rVV10": 5.59, "optB88-vdW": 5.1, "RPBE": 8.07, "range": "3.04 eV, 51% of their mean size (0.56 eV without RPBE)", "signs": "agree"}, "in_rev-vdW-DF2": {"bonded": "C to 3 Ru; C to 1 Ru (×4); O to 2 Ru", "bonds_to_the_slab_Å": {"C1–Ru(s)": [1.98, 2.02, 2.11], "C2–Ru(s)": [2.21], "C7–Ru(s)": [2.29], "C9–Ru(s)": [2.23], "C14–Ru(s)": [2.34], "O16–Ru(s)": [2.14, 2.33]}, "own_bonds_Å": {"C1–C2": 1.44, "C2–C3": 1.5, "C2–C7": 1.43, "C7–C9": 1.48, "C9–C10": 1.52, "C9–C14": 1.42, "C14–O16": 1.35}, "bader_charge_e": -1.06, "bader_charges_e": {"C1": -0.51, "C2": -0.05, "C3": 0.02, "C7": -0.1, "C9": -0.07, "C10": 0.03, "C14": 0.48, "O16": -1.03}, "work_function_eV": {"clean": 5.3, "with_it": 4.37}, "d_band_centre_of_the_bonded_atoms_when_clean_eV": -1.46, "largest_move_of_a_slab_atom_Å": 0.16, "wavenumbers_cm-1": "97 111 125 160 171 203 217 230 274 296 352 386 399 466 487 494 553 588 633 783 831 878 923 965 988 1003 1006 1109 1178 1202 1284 1294 1346 1347 1381 1394 1411 1420 1425 1436 2903 2907 2969 2972 2974 2996 3000 3003", "poses_and_their_eV_above_it_on_the_structures_mesh": [["C to 3 Ru; C to 1 Ru (×4); O to 2 Ru", 0.0], ["C to 3 Ru (×2); C to 1 Ru (×3); H to 1 Ru; O to 1 Ru", 0.07], ["C to 3 Ru; C to 1 Ru (×4); O to 1 Ru", 0.1], ["C to 3 Ru; C to 1 Ru (×4); O to 2 Ru", 0.1], ["C to 3 Ru; C to 1 Ru (×3); C to 2 Ru; H to 1 Ru; O to 1 Ru", 0.12]], "structure_Å": "C1 0.00 0.00 1.27; C2 0.15 1.06 2.22; C3 1.37 1.22 3.10; H4 1.61 2.29 3.25; H5 1.16 0.78 4.09; H6 2.24 0.71 2.67; C7 -0.89 2.04 2.24; H8 -0.64 3.01 2.70; C9 -2.32 1.68 2.24; C10 -2.77 0.49 3.07; H11 -3.84 0.28 2.91; H12 -2.60 0.71 4.14; H13 -2.21 -0.42 2.81; C14 -3.27 2.74 2.09; H15 -4.27 2.60 2.52; O16 -2.93 4.02 1.82; Ru(s) -1.46 -0.70 0.07; Ru(s) 1.39 -0.71 0.05; Ru(s) -0.03 1.78 0.14; Ru(s) -2.79 1.68 0.06; Ru(s) -4.07 4.08 0.01; Ru(s) -1.45 4.09 0.03"}, "run_times": ["a search for a fragment's poses with the learned potential PET-MAD (80 atoms): 501 s on 16 vCPUs (AMD EPYC).", "relaxations with a learned potential, and not DFT (80 atoms): 21 s on one shared H100.", "rev-vdW-DF2 relaxation of a slab, 6 runs (64 to 80 atoms): 29 to 93 s each on 16 vCPUs (AMD EPYC).", "rev-vdW-DF2 single point on a slab, with a search for lower electronic states, 4 runs (64 to 80 atoms): 16 to 310 s each on 16 vCPUs (AMD EPYC).", "r²SCAN+rVV10 single point on a slab, with a search for lower electronic states, 2 runs (64 to 80 atoms): 130 to 132 s each on 16 vCPUs (AMD EPYC).", "optB88-vdW single point on a slab, with a search for lower electronic states, 2 runs (64 to 80 atoms): 32 to 47 s each on 16 vCPUs (AMD EPYC).", "RPBE single point on a slab, with a search for lower electronic states, 2 runs (64 to 80 atoms): 24 to 30 s each on 16 vCPUs (AMD EPYC).", "rev-vdW-DF2 force constants of an adsorbate by finite differences in the DFT code, 3 runs (80 atoms): 371 to 439 s each on 16 vCPUs (AMD EPYC)."]}